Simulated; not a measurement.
{"formula": "C5H5CdCl3N4", "space_group": "P2_1/c", "property": "spin–orbit splittings at the band edges", "method": {"name": "r²SCAN with spin–orbit coupling", "program": "dft", "known_error": "In our tests on 11 semiconductors with no atom heavier than tellurium, r²SCAN's split-off energies were typically 5% under the measured ones (in Carrier and Wei, arXiv:cond-mat/0403409), while its gaps are usually too narrow, and its spin splittings have had only one test against measurement (Sakano et al., arXiv:1205.3005)."}, "notes": ["The bands, and so the gap, were made self-consistent with spin–orbit coupling, with no atom moved.", "The crystal has an inversion, which with time reversal keeps every level twofold, so no band's spins are split.", "Coordinates of k are in the reciprocal axes of the conventional cell.", "The remaining notes are on the crystal's structure and ground state.", "The gap in r²SCAN+rVV10 is typically 20 to 30% too narrow, by our tests."], "structure": {"cell": {"a": 11.683, "b": 12.344, "c": 6.648, "beta": 96.81}, "sites": [["Cd", "4e", 0.1751, 0.2456, 0.4495], ["C", "4e", 0.139, 0.6053, 0.8102], ["C", "4e", 0.1926, 0.6487, 0.9928], ["C", "4e", 0.2045, 0.5798, 0.6594], ["C", "4e", 0.365, 0.638, 0.8832], ["C", "4e", 0.4972, 0.6054, 0.6858], ["N", "4e", 0.3057, 0.6657, 0.0316], ["N", "4e", 0.3189, 0.5985, 0.6992], ["N", "4e", 0.4012, 0.5789, 0.5747], ["N", "4e", 0.4796, 0.6412, 0.8729], ["H", "4e", 0.047, 0.5915, 0.7886], ["H", "4e", 0.1407, 0.67, 0.1118], ["H", "4e", 0.1739, 0.5457, 0.5129], ["H", "4e", 0.4184, 0.098, 0.8635], ["H", "4e", 0.4586, 0.1635, 0.5112], ["Cl", "4e", 0.0303, 0.1609, 0.1631], ["Cl", "4e", 0.1879, 0.0873, 0.7091], ["Cl", "4e", 0.3372, 0.1665, 0.2425]], "relaxed_in": "r²SCAN+rVV10", "starting_structure": "a measured one from the Crystallography Open Database"}, "values": {"r²SCAN_gap_without_the_coupling_eV": 3.41, "r²SCAN_gap_with_the_coupling_eV": 3.41, "valence_top_at": "zone-boundary point k = (0.5, 0, 0)", "conduction_bottom_at": "zone-boundary point k = (0.5, 0, 0)", "valence_spin_splitting_meV": 0, "valence_spin_splitting_coefficient_α_eV_Å": 0, "conduction_spin_splitting_meV": 0, "conduction_spin_splitting_coefficient_α_eV_Å": 0}, "ground_state": {"method": "r²SCAN+rVV10", "program": "dft", "energy_above_hull_meV_per_atom": 219, "magnetic_order": "none"}, "notes_on_the_results": {"notes": ["Without the coupling, neither edge is a threefold level that lies clear of the other bands, so no split-off energy is given."]}, "run_times": {"this_property": ["r²SCAN single point, 2 runs (72 atoms): 10 s (12 k-points) and 23 s (54 k-points) on 16 vCPUs (AMD EPYC).", "r²SCAN single point with band energies, 3 runs (72 atoms, 12 k-points): from 16 s (bands at 11 k-points) to 43 s (bands at 55 k-points) on 16 vCPUs (AMD EPYC), summing to 78 s.", "r²SCAN+SOC single point with band energies (72 atoms, 12 k-points, with a search for the band edges over many further k-points): 62 s on 16 vCPUs (AMD EPYC).", "Together these used 46 vCPU-minutes."]}}